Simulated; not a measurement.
{"formula": "BaZn4Ga2", "space_group": "Cmmm", "property": "relaxed structure and formation energy", "method": {"name": "r²SCAN", "program": "dft", "known_error": "On alloys and other crystals with few anions or none in our tests, it missed measured formation enthalpies by 0.05 eV per atom and volumes by 1.5% on average. Its competing phases and elements may have used any of our builds. Put on one zero, their energies agreed within 0.13 meV per atom in nine of ten, but about one magnetic run in fifty ended in another state."}, "notes": ["A learned potential took the relaxation's first steps, and DFT finished it. No distortion of lower symmetry was looked for, except any that an order of spins or orbitals brings, so the crystal may be unstable against one.", "The hull is built from a list of measured and predicted phases of these elements, in the same method. Most of those were relaxed by a learned potential and then loosely by DFT, which in a few left the potential's cell as it was.", "The states at the Fermi level are averaged over about 0.1 eV.", "A label such as Zn1 counts that element's sites, in the structure's order.", "The formation energy is relative to bcc Ba, hcp Zn and α-Ga.", "Our list of phases has no other structure of this formula, so none was compared."], "structure": {"cell": {"a": 4.369, "b": 14.429, "c": 4.366}, "sites": [["Ba", "2a", 0, 0, 0], ["Zn", "4i", 0, 0.3052, 0], ["Zn", "4j", 0, 0.1919, 0.5], ["Ga", "4j", 0, 0.4028, 0.5]], "relaxed_in": "r²SCAN", "before_relaxation": {"source": "a calculated one from the Alexandria database", "space_group": "Cmmm", "cell": {"a": 4.439, "b": 14.607, "c": 4.401}, "sites": [["Ba", "2a", 0, 0, 0], ["Zn", "4i", 0, 0.3053, 0], ["Zn", "4j", 0, 0.1898, 0.5], ["Ga", "4j", 0, 0.4047, 0.5]]}}, "values": {"formation_energy_eV_per_atom": -0.248, "energy_above_hull_meV_per_atom": 92, "cohesive_energy_eV_per_atom": 2.19, "band_gap_eV": 0.0, "states_at_fermi_level_per_eV_per_atom": 0.3, "unenhanced_sommerfeld_coefficient_mJ_per_K2_per_mol_of_atoms": 0.72, "density_g_per_cm3": 6.5, "volume_Å3_per_atom": 19.66, "magnetic_order": "none", "dimensions_of_bonding": 3, "is_polar": false, "nearest_neighbours_Å": {"Zn–Ga": 2.58, "Ba–Ga": 3.39}, "neighbours": {"Ba": "8 Ga at 3.39 Å and 8 Zn (4 at 3.53 and 4 at 3.56 Å)", "Zn1": "2 Ga at 2.60 Å, 8 Zn (2 at 2.70, 2 at 2.73 and 4 at 3.09 Å) and 2 Ba at 3.56 Å [distorted cuboctahedron]", "Zn2": "2 Ga at 2.58 Å, 8 Zn (2 at 2.73, 2 at 2.75 and 4 at 3.09 Å) and 2 Ba at 3.53 Å [1 more Ga at 3.04 Å]", "Ga": "4 Zn (2 at 2.58 and 2 at 2.60 Å), 1 Ga at 2.80 Å and 4 Ba at 3.39 Å [1 more Zn at 3.04 Å]"}, "lowest_mixture_of_other_formulas": [{"formula": "BaZn13", "space_group": "Fm-3c", "share_of_atoms": 0.615, "formation_energy_eV_per_atom": -0.216, "structure_is_from": "the Materials Project"}, {"formula": "BaGa4", "space_group": "I4/mmm", "share_of_atoms": 0.22, "formation_energy_eV_per_atom": -0.509, "structure_is_from": "the Materials Project"}, {"formula": "BaGa2", "space_group": "P6/mmm", "share_of_atoms": 0.165, "formation_energy_eV_per_atom": -0.577, "structure_is_from": "the Materials Project"}], "energy_above_that_mixture_meV_per_atom": 92}, "notes_on_the_results": {"notes": ["No lower state came from starting with parallel spins."]}, "run_times": {"relaxation_and_ground_state": ["The learned potential PET-MAD, first guess at the structure, which DFT may not use (7 atoms): 16 s on 4 vCPUs (Intel Xeon).", "r²SCAN single point, 5 runs (7 atoms): from 6 s (75 k-points, spin-polarised) to 16 s (672 k-points) on 4 vCPUs (AMD EPYC), summing to 48 s.", "r²SCAN relaxation, 2 runs (7 atoms): 10 s (270 k-points, 6 steps) and 13 s (672 k-points, 4 steps) on 16 vCPUs (AMD EPYC).", "r²SCAN single point with band energies (7 atoms, 336 k-points, bands at 286 k-points): 8 s on 16 vCPUs (AMD EPYC).", "Together these used 13 vCPU-minutes."]}}